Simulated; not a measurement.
{"formula": "Co2ZrGe4O12", "space_group": "P4/nbm", "property": "Bader charges", "method": {"name": "r²SCAN+U (U = 2.3 eV on Co), with Bader's analysis of the density", "program": "our DFT code", "known_error": "In our tests on over 100 crystals, our DFT code's and VASP's mean charges of an element differed by 0.01 e in the median, and by about 0.3 e at most, in perchlorates, where our DFT code's match a calculation with all the electrons."}, "notes": ["A Bader charge is not an oxidation state: in a salt it's usually smaller, and in an alloy it also counts how the atoms share the space.", "Our own script averages the atoms' charges, and gives any maximum of the density on a bond between two like atoms of a non-metal or metalloid to those atoms.", "The remaining notes are on the crystal's structure and ground state.", "In our tests on oxides, the gap in r²SCAN with a U missed measured ones by 0.5 eV on average, and was about as often too wide as too narrow.", "r²SCAN+U can choose the wrong magnetic order, or give one to a crystal that really has none."], "values": {"mean_charges_e": {"Co": 1.46, "Zr": 2.76, "Ge": 2.5, "O": -1.31}, "mean_basin_volumes_Å3": {"Co": 9.9, "Zr": 9.7, "Ge": 7.3, "O": 13.4}}, "structure": {"origin_choice": 2, "cell": {"a": 9.583, "c": 4.789}, "sites": [["Co", "4e", 0, 0, 0], ["Zr", "2a", 0.25, 0.25, 0], ["Ge", "8l", 0.5169, 0.25, 0.5], ["O", "8m", 0.1272, 0.8728, 0.3254], ["O", "16n", 0.0728, 0.1639, 0.2365]], "relaxed_in": "r²SCAN+U (U = 2.3 eV on Co)", "starting_structure": "a calculated one from the Open Quantum Materials Database"}, "ground_state": {"method": "r²SCAN+U", "program": "our DFT code", "energy_above_hull_meV_per_atom": 0, "magnetic_order": "antiferromagnetic"}, "run_times": {"this_property": ["Our DFT code, r²SCAN+U single point with Bader charges (38 atoms, 80 k-points, spin-polarised): 73 s on 16 vCPUs (AMD EPYC)."]}}